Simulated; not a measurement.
{"formula": "La2Si2O7", "space_group": "P-1", "property": "point defect", "of": {"defect": "Zr on La's site", "site": ["La", "2i", 0.2377, 0.7152, 0.3517]}, "method": {"name": "HSE06 supercell at one k-point, with the atoms relaxed from where r²SCAN left them after a search in PBEsol, and corrected for its size, with r²SCAN's changes of energy in a larger supercell of 176 atoms", "program": "VASP 6.6.1, with our DFT code for the band gap and the permittivities, and pydefect 0.10.1 for the correction", "known_error": "Twenty donors' levels were 0.13 eV from measured ones on average, but the eight deeper than 0.1 eV were 0.3 off and the worst 1.2; those tests had no larger supercell and no relaxation in the hybrid."}, "notes": ["Where Zr has a partly filled d or f shell, its levels are less sure, since its starting structures and spins come from semilocal functionals, and a hybrid too can misplace such a shell. Much of the conduction-band bottom lies on La, whose 4f levels r²SCAN misplaces, so the defect's levels are less sure than usual.", "Each charge's spin was chosen at a k-point that splits degenerate levels, and in PBEsol unless another came close there, so a higher one may be the true one. Only the nearest neighbours are listed, so longer bonds may be left out. An element's sites are numbered in the order in which the structure lists them.", "The remaining notes are on the crystal's structure and ground state.", "The gap in r²SCAN is typically 20 to 30% too narrow, by our tests."], "caution": "Some of these results are doubtful; see the notes after them.", "values": {"host_band_gap_eV": 6.88, "stable_charges": [1, 0, -2, -3], "transition_levels": [{"charges": "+1/0", "above_valence_band_eV": 4.9, "below_conduction_band_eV": 1.98}, {"charges": "0/-2", "above_valence_band_eV": 5.9, "below_conduction_band_eV": 0.98}, {"charges": "-2/-3", "above_valence_band_eV": 6.44, "below_conduction_band_eV": 0.44}], "capture_of_a_carrier": {"charge_before": 0, "captures": "hole", "zero_phonon_line_eV": 4.9, "relaxation_energy_eV": 1.36, "mean_phonon_energy_meV": 67, "huang_rhys_factor": 20.3, "classical_barrier_to_nonradiative_capture_eV": 2.29, "emission_peak_if_radiative_eV": 3.53, "emission_width_at_300_K_eV": 0.77}}, "structure": {"cell": {"a": 6.82, "b": 6.875, "c": 12.517, "alpha": 82.84, "beta": 88.3, "gamma": 88.88}, "sites": [["La", "2i", 0.0809, 0.3337, 0.1558], ["La", "2i", 0.2377, 0.7152, 0.3517], ["La", "2i", 0.3226, 0.2631, 0.8615], ["La", "2i", 0.3692, 0.8671, 0.6394], ["Si", "2i", 0.1625, 0.8141, 0.0885], ["Si", "2i", 0.1634, 0.1942, 0.4118], ["Si", "2i", 0.2268, 0.3956, 0.6068], ["Si", "2i", 0.4302, 0.7844, 0.8962], ["O", "2i", 0.0037, 0.3266, 0.9517], ["O", "2i", 0.0182, 0.8663, 0.6546], ["O", "2i", 0.0608, 0.9817, 0.1499], ["O", "2i", 0.0766, 0.4155, 0.7086], ["O", "2i", 0.0926, 0.2832, 0.5242], ["O", "2i", 0.2937, 0.6384, 0.8385], ["O", "2i", 0.2974, 0.3521, 0.3363], ["O", "2i", 0.2995, 0.9035, 0.9827], ["O", "2i", 0.3035, 0.5971, 0.5423], ["O", "2i", 0.3085, 0.67, 0.1655], ["O", "2i", 0.3072, 0.0053, 0.447], ["O", "2i", 0.3804, 0.3151, 0.045], ["O", "2i", 0.4026, 0.2505, 0.6531], ["O", "2i", 0.4886, 0.9621, 0.8039]], "relaxed_in": "r²SCAN", "starting_structure": "a measured one from the Crystallography Open Database"}, "ground_state": {"method": "r²SCAN", "program": "our DFT code", "energy_above_hull_meV_per_atom": 0, "magnetic_order": "none"}, "notes_on_the_results": {"notes": ["Charges from +2 to −3 were calculated, in a supercell of 88 atoms whose images lie 9.6 Å apart. There, at one mean-value k-point, away from Γ, VASP relaxed 127 defect structures with PBEsol, and then, with r²SCAN, the best at each charge that the defect held. A relaxation stops, often at its first step in the second functional, once it is predicted to gain under 4 meV more in the first or 8 meV in the second, and that gain is counted. One that runs out of steps may have up to 50 meV left. The size correction (after Kumagai and Oba) uses a static permittivity of 12.8 to 15.3 by axis. Each of three sites of La had its own search through the charges. The numbers here are for the site La2, on which the defect costs least in r²SCAN, to within 0.05 eV, at a charge of 0. Of the four sites that La has, only three were calculated.", "VASP then relaxed the perfect cell and five of the defect's structures in HSE06, on the same lattice. The perfect cell's atoms moved by up to 0.05 Å, which gained 0.05 eV, and the defect's structures were given the same moves beforehand. The valence-band top is the perfect cell's highest level, moved by r²SCAN's step from its k-point to the true top. The gap of 6.88 eV is HSE06's by our DFT code on r²SCAN's structure, plus the 0.04 eV by which relaxing widened it at the cell's k-point.", "With r²SCAN, VASP also relaxed the states that are stable or nearly so in a larger supercell, of 176 atoms whose images lie 13.8 Å apart, and corrected them likewise. That changed their energies by −0.02 eV at +1, −0.01 eV at 0, −0.01 eV at −1, −0.08 eV at −2 and −0.11 eV at −3. HSE06 wasn't run in that cell, and its energies at those charges are given the same changes.", "As the Fermi level rises through the gap, the defect's charge goes from +1 to 0, then −2, then −3. (+1/0) lies 4.90 eV above the valence-band top and 1.98 eV below the conduction-band bottom. (0/−2) lies 5.90 eV above the valence-band top and 0.98 eV below the conduction-band bottom. It takes more than one electron at once (negative U), and there the charge −1 lies 0.12 eV higher. (−2/−3) lies 6.44 eV above the valence-band top and 0.44 eV below the conduction-band bottom.", "Counting from the valence-band top, the study from r²SCAN's energies, in HSE06's gap of 6.84 eV on r²SCAN's structure, has (+1/0) at 4.85 eV; (0/−2) at 5.84 eV; (−2/−3) at 6.36 eV.", "At a charge of +1, it has 6 O at 2.10 to 2.24 Å, where La had 7 O at 2.41 to 2.71 Å (of which 1 O is now 2.93 Å away), and lies 0.3 Å off the site. At a charge of 0, with one unpaired electron and 96% of the atoms' spin on one Zr, it has 7 O at 2.17 to 2.77 Å, where La had 7 O at 2.41 to 2.71 Å, and lies 0.3 Å off the site. At a charge of −2, with one unpaired electron and 87% of the atoms' spin on one Zr, it has 5 O at 2.21 to 2.39 Å and 1 Si at 2.59 Å, where La had 7 O at 2.41 to 2.71 Å (of which 2 O are now 3.00 to 3.13 Å away), and lies 0.8 Å off the site. At a charge of −3, it has 5 O at 2.13 to 2.44 Å and 1 Si at 2.56 Å, where La had 7 O at 2.41 to 2.71 Å (of which 2 O are now 2.96 to 3.17 Å away), and lies 0.9 Å off the site, and one O atom has moved 0.8 Å away from the defect's site.", "The defect's own relaxation in HSE06 gained 0.03 eV at +1, 0.02 eV at 0, 0.03 eV at −1, 0.03 eV at −2 and 0.05 eV at −3.", "At a charge of 0 the defect can capture a hole from the valence-band top, which frees 4.90 eV. The atoms then move, by 3.8 amu^½ Å in mass-weighted distance, and give 1.36 eV to phonons, so the emission peaks at 3.53 eV. Of that relaxation, 0.42 eV is the correction for the cell's size, mostly for the ions' polarisation beyond it. The motion and its forces are only those within the cell. By the forces that set off that motion, the phonons' mean energy is 67 meV, and so the Huang–Rhys factor is 20. That makes the band 0.71 eV wide at half its height in the cold, and 0.77 eV at 300 K. The two states' parabolas cross 2.3 eV up, which is the classical barrier to capture without light. Any error in HSE06's gap passes into these energies. Stiff modes rule the phonons' mean energy, so the Huang–Rhys factor is a lower bound. This isn't the light of a transition within Zr's own d or f shells, which wasn't calculated. In our one test, HSE06 put the emission of C in GaN 0.6 eV too low.", "The levels on the other sites are only for information, and are from r²SCAN's energies in the first supercell, counted from HSE06's valence-band top. On La1 it costs 0.41 eV more in mid-gap, and has (+1/0) at 4.91 eV; (0/−2) at 5.86 eV; (−2/−3) at 6.17 eV. On La3 it costs 0.38 eV more in mid-gap, and has (+1/0) at 4.90 eV; (0/−1) at 5.51 eV; (−1/−2) at 5.84 eV; (−2/−3) at 5.99 eV.", "HSE06 often makes so wide a gap too narrow, by a few tenths of an eV or, in the widest, by over 2 eV, so levels may lie further from one edge or both than is given, and one just inside the true gap may be missed."]}, "run_times": {"this_property": ["Our DFT code, r²SCAN single point (44 atoms, 16 k-points): 25 s on 4 vCPUs (Intel Xeon 6975P-C).", "Our DFT code, HSE06 single point with band energies (44 atoms, 12 k-points, bands at 8 k-points): 15 min on 16 vCPUs (AMD EPYC).", "Our DFT code, r²SCAN single point with band energies (44 atoms, 36 k-points, bands at 4 k-points): 16 s on 16 vCPUs (AMD EPYC).", "Our DFT code, r²SCAN DFPT Γ-point phonons, permittivity and Born charges with their ground state (44 atoms, 16 k-points, further k-points of its own for the field's response): 1.8 min on 16 vCPUs (AMD EPYC).", "pydefect, finite-size charge corrections, 140 runs: 2 to 4 s each on 4 vCPUs, summing to 5.9 min.", "Its runs, timed or not, include those on the perfect crystal, and the semilocal search for the defect's structures."]}}